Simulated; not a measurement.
{"formula": "NpO3F2", "space_group": "C2/m", "property": "effective masses", "method": {"name": "r²SCAN+rVV10 without spin–orbit coupling or phonons, as the bare bands' conductivity masses, averaged over each edge's carriers at 300 K", "program": "The DFT code and BoltzTraP2 26.3.1"}, "notes": ["A carrier's mass is the harmonic mean over directions.", "The distance to the next band is the least at one k-point, among the states within 0.1 eV of the edge.", "Values are capped at 50 mₑ. A heavier mass is only rough, and the interpolation's noise can make it far too light.", "In reality an actinide's 5f bands are much changed by spin–orbit coupling and by correlation, which are left out, so the figures for any edge that is made of them are only a rough guide.", "Coordinates of k are in the reciprocal axes of the conventional cell.", "The remaining notes are on the crystal's structure and ground state.", "Where empty 5f levels set the gap, that in r²SCAN+rVV10 can be far narrower than a hybrid functional's, and we haven't tested it against measurement.", "With spin–orbit coupling a gap in r²SCAN+rVV10 is usually too narrow, so it needn't be nearer the real one than the gap without."], "caution": "Some of these results are doubtful; see the notes after them.", "values": {"electron_mass_mₑ": "over 50", "electron_masses_by_direction_mₑ": {"at 7° from the normal to the bc plane": "over 50", "along b": "over 50", "at 7° from c": "over 50"}, "electron_density_of_states_mass_mₑ": 46, "effective_density_of_conduction_states_at_300_K_per_cm3": 7.7e+21, "conduction_bottom_at": "zone-boundary point k = (1, 0, 0)", "distance_to_the_next_conduction_band_eV": 0.0, "hole_mass_mₑ": 17, "hole_masses_by_direction_mₑ": {"along b": 6.5, "normal to the ab plane": "over 50", "along a": "over 50"}, "hole_density_of_states_mass_mₑ": 18, "effective_density_of_valence_states_at_300_K_per_cm3": 1.9e+21, "valence_top_at": "zone-boundary point k = (0.5, 0.5, 0)", "distance_to_the_next_valence_band_eV": 0.0}, "structure": {"cell": {"a": 14.846, "b": 4.479, "c": 5.976, "beta": 92.9}, "sites": [["Np", "4i", 0.1474, 0, 0.2385], ["O", "4i", 0.0087, 0, 0.1108], ["O", "4i", 0.1007, 0, 0.4988], ["O", "4i", 0.1848, 0, 0.9664], ["F", "4i", 0.2773, 0, 0.3767], ["F", "4i", 0.3676, 0, 0.7929]], "relaxed_in": "r²SCAN+rVV10", "starting_structure": "a calculated one from the Alexandria database"}, "ground_state": {"method": "r²SCAN+rVV10", "program": "dft", "energy_above_hull_meV_per_atom": 210, "magnetic_order": "none"}, "notes_on_the_results": {"notes": ["Electrons, whose edge lies at the zone-boundary point k = (1, 0, 0): 120 mₑ at 7° from the normal to the bc plane, 400 along b and 580 at 7° from c, with a harmonic mean of 230. Their density-of-states mass, with all bands and valleys, is 45.6 mₑ. At the edge's own wavevector, the next band lies 0.05 eV higher. Among the states within 0.1 eV of the edge, that vertical distance falls to zero.", "Holes, whose edge lies at the zone-boundary point k = (0.5, 0.5, 0): 6.50 mₑ along b, 56 normal to the ab plane and 560 along a, with a harmonic mean of 17.3. Their density-of-states mass, with all bands and valleys, is 17.7 mₑ. At the edge's own wavevector, the next band lies 0.14 eV lower. Among the states within 0.1 eV of the edge, that vertical distance falls to zero.", "HSE06 puts the conduction bottom at zone-boundary point k = (0.5, 0.5, 0), so the electrons' masses may differ from these.", "The gap of these bands, 0.90 eV, is well under HSE06's with spin–orbit coupling, 1.77, so their edges may be other states than the real ones, or have other shapes.", "The remaining notes are on the crystal's structure and ground state.", "The crystal's relaxation began in space group P-1 with 12 atoms in the primitive cell, and ended within 0.03 Å of the higher symmetry of space group C2/m."], "on_the_method": {"known_error": "We have no test on bands as narrow as its electrons' and holes', whose masses depend strongly on the functional, and whose real carriers often hop as small polarons."}}, "run_times": {"this_property": ["r²SCAN+rVV10 single point with band energies, 4 runs (12 atoms, 112 k-points): from 32 s (bands at 320 k-points) to 39 s (bands at 151 k-points) on 16 vCPUs (Intel Xeon), summing to 2.3 min.", "BoltzTraP2, band interpolation and Boltzmann transport (12 atoms, 6 bands, 416 irreducible k-points): 6 s on 4 vCPUs (Intel Xeon).", "Together these used 38 vCPU-minutes."]}}